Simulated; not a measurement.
{"material": "amorphous Si₀.₈Ga₀.₂O₁.₉ on monolayer WS₂", "family": "amorphous insulators on monolayer channels", "design": {"channel": "WS2", "host": "Si", "guest": "Ga", "share": 0.2, "nitrogen": 0}, "what": "one cell of amorphous Si₀.₈Ga₀.₂O₁.₉", "formula": "Ga8O76Si32", "method": "Quenched from the melt with the learned potential PET-MAD, which also gave the vibrations, and relaxed with its cell in r²SCAN (our DFT code). The gap with vibrations is from one snapshot, so its difference from the gap at rest is noisy. A gap is at Γ. It passes over one filled level for every 20 anions, and up to as many empty ones that are spread over fewer than ten atoms. The optical permittivity is from r²SCAN in VASP.", "check_against_measurements": {"summary": "This method failed its check, against 20 barriers for holes by photoemission on MoS₂ and WS₂ of one or more layers. A change of insulator was 1.31 eV off (root mean square), where 0.5 was allowed and predicting no change gives 1.28. The values were 1.0 eV off, and the worst, one each of TiO₂ and ZnO, 2.5 eV. Three changes of channel on silica were 0.95 eV off, against 0.57. Six conduction edges by internal photoemission were from 0.4 eV too low to 1.4 eV too high. These figures are from before hydrogen was tethered to the anions in the melt. The channel's gap, which the barrier for electrons subtracts, is unchecked, as are the density, the permittivity and the bonds.", "properties": {}}, "caveats": ["By our own rule, a cell is partly crystallised if its cations' strongest Bragg peak is over half a perfect crystal's. Glassy ones have 0.15 to 0.4 of it, and some lie between.", "The hybrid's gaps of these glasses can miss those of real films by about 2 eV either way. Silica's is 9.9 eV against a measured 8.9 (Afanas'ev and Stesmans, 2000)."], "quench_ps": 13.8, "partly_crystallised": false, "density_g_cm3": 2.592, "optical_permittivity_zz": 2.27, "gap_ev": {"r2scan": 5.325, "hse06": 6.563, "dielectric_dependent_pbe0": 9.406, "dielectric_dependent_pbe0_with_vibrations": 8.035}, "cations": {"Ga": {"anions_around": 4.25, "median_bond_angstrom": 1.82}, "Si": {"anions_around": 4.0, "median_bond_angstrom": 1.623}}, "largest_force_left_ev_angstrom": 0.031, "structure_from_learned_potential": {"lattice_angstrom": [[12.035, 0.0, 0.0], [0.0, 12.035, 0.0], [0.0, 0.0, 12.035]], "sites_fractional": [["Ga", 0.506, 0.3366, 0.2344], ["O", 0.3752, 0.0552, 0.1735], ["O", 0.8613, 0.5855, 0.4707], ["O", 0.763, 0.4554, 0.679], ["O", 0.6914, 0.6468, 0.5864], ["O", 0.5333, 0.8805, 0.9032], ["Si", 0.7901, 0.6952, 0.5111], ["Ga", 0.2236, 0.5854, 0.928], ["O", 0.256, 0.6709, 0.4391], ["Si", 0.7455, 0.0944, 0.4947], ["O", 0.2019, 0.7928, 0.763], ["O", 0.4395, 0.2605, 0.543], ["Si", 0.2279, 0.4428, 0.7274], ["Si", 0.3184, 0.1785, 0.2072], ["O", 0.4269, 0.0704, 0.9333], ["O", 0.7139, 0.5313, 0.9408], ["O", 0.801, 0.37, 0.0554], ["Si", 0.0115, 0.9025, 0.0376], ["O", 0.8281, 0.0592, 0.5958], ["O", 0.5885, 0.6558, 0.2423], ["Si", 0.1238, 0.7702, 0.2114], ["Ga", 0.8915, 0.4711, 0.7491], ["O", 0.9914, 0.0654, 0.2671], ["O", 0.08, 0.7532, 0.3346], ["Ga", 0.3665, 0.9916, 0.0417], ["Si", 0.2792, 0.6887, 0.7163], ["O", 0.9411, 0.0131, 0.0515], ["O", 0.7356, 0.7686, 0.4125], ["O", 0.9785, 0.5519, 0.6587], ["O", 0.2171, 0.4512, 0.8607], ["O", 0.2229, 0.9817, 0.3651], ["O", 0.7485, 0.2267, 0.7629], ["O", 0.8763, 0.187, 0.9348], ["O", 0.3205, 0.2027, 0.3444], ["Si", 0.412, 0.2728, 0.6791], ["Si", 0.6577, 0.5296, 0.6466], ["O", 0.0871, 0.8912, 0.1555], ["O", 0.0731, 0.566, 0.4577], ["O", 0.9416, 0.3095, 0.7329], ["Si", 0.4256, 0.1865, 0.4255], ["Si", 0.997, 0.661, 0.0331], ["O", 0.9145, 0.4546, 0.8914], ["Si", 0.8979, 0.0123, 0.3421], ["O", 0.3324, 0.1677, 0.7024], ["O", 0.4707, 0.6492, 0.4324], ["O", 0.9704, 0.3845, 0.5248], ["Si", 0.3212, 0.9693, 0.4546], ["Ga", 0.1348, 0.0444, 0.2622], ["O", 0.0146, 0.9502, 0.635], ["O", 0.1899, 0.1553, 0.1772], ["Ga", 0.4259, 0.7489, 0.9347], ["Si", 0.7002, 0.8888, 0.3615], ["Si", 0.313, 0.0347, 0.6978], ["Si", 0.4993, 0.9996, 0.8442], ["O", 0.944, 0.1003, 0.7664], ["Si", 0.6411, 0.6246, 0.8762], ["O", 0.5923, 0.8689, 0.2833], ["O", 0.5322, 0.2461, 0.3657], ["Si", 0.2036, 0.8905, 0.8566], ["Si", 0.8288, 0.4828, 0.9893], ["Si", 0.9549, 0.0697, 0.6376], ["O", 0.0784, 0.6669, 0.1418], ["Si", 0.3711, 0.7224, 0.4843], ["O", 0.2216, 0.0065, 0.7926], ["O", 0.7586, 0.1507, 0.0966], ["O", 0.3133, 0.6519, 0.0358], ["O", 0.5208, 0.4583, 0.325], ["O", 0.5284, 0.2713, 0.7462], ["O", 0.4536, 0.7863, 0.1274], ["O", 0.9573, 0.9306, 0.4339], ["O", 0.5838, 0.4516, 0.5632], ["O", 0.8744, 0.7808, 0.575], ["O", 0.3857, 0.2826, 0.1592], ["O", 0.0821, 0.6363, 0.9326], ["O", 0.3803, 0.8496, 0.4444], ["O", 0.6007, 0.0783, 0.809], ["Si", 0.0246, 0.3054, 0.6204], ["O", 0.536, 0.6521, 0.9546], ["O", 0.6733, 0.8035, 0.0918], ["Si", 0.627, 0.2107, 0.8191], ["Si", 0.9671, 0.5223, 0.5283], ["O", 0.3483, 0.3882, 0.6964], ["O", 0.6752, 0.2008, 0.5307], ["O", 0.4266, 0.9704, 0.7334], ["O", 0.8318, 0.1182, 0.3942], ["O", 0.9438, 0.7874, 0.024], ["O", 0.3092, 0.8706, 0.951], ["O", 0.6367, 0.2571, 0.9444], ["O", 0.6756, 0.9827, 0.4572], ["O", 0.0254, 0.1752, 0.5829], ["O", 0.8033, 0.934, 0.2849], ["O", 0.8968, 0.5768, 0.0605], ["O", 0.3396, 0.6592, 0.8338], ["O", 0.097, 0.908, 0.9339], ["Si", 0.9811, 0.8568, 0.5441], ["Si", 0.7061, 0.2731, 0.0626], ["O", 0.257, 0.7778, 0.2096], ["O", 0.3825, 0.6004, 0.238], ["O", 0.4267, 0.0561, 0.4503], ["O", 0.6264, 0.3137, 0.1575], ["Si", 0.8747, 0.2082, 0.8037], ["O", 0.7157, 0.7358, 0.8571], ["Si", 0.5839, 0.7777, 0.1834], ["Si", 0.4954, 0.5877, 0.3135], ["Si", 0.1244, 0.6882, 0.4439], ["Ga", 0.5947, 0.321, 0.496], ["O", 0.3643, 0.7244, 0.6197], ["O", 0.1399, 0.3599, 0.6641], ["O", 0.7588, 0.9853, 0.9448], ["O", 0.5954, 0.5704, 0.7595], ["Ga", 0.6905, 0.8512, 0.95], ["O", 0.2201, 0.5722, 0.6803], ["O", 0.0879, 0.7741, 0.5406], ["Si", 0.3496, 0.6986, 0.1557], ["Si", 0.8306, 0.0788, 0.0074], ["O", 0.2708, 0.9906, 0.579]]}, "structure_after_r2scan": {"lattice_angstrom": [[12.28, -0.028, -0.453], [-0.028, 11.412, 0.024], [-0.453, 0.024, 12.235]], "sites_fractional": [["Ga", 0.5119, 0.3206, 0.2316], ["O", 0.3685, 0.0569, 0.171], ["O", 0.8359, 0.5756, 0.4719], ["O", 0.7562, 0.4662, 0.6882], ["O", 0.6905, 0.6658, 0.5925], ["O", 0.5314, 0.8805, 0.9199], ["Si", 0.7824, 0.6993, 0.5112], ["Ga", 0.2285, 0.5724, 0.9237], ["O", 0.2461, 0.6403, 0.4491], ["Si", 0.7555, 0.1208, 0.4855], ["O", 0.2015, 0.8003, 0.7612], ["O", 0.4464, 0.2706, 0.5323], ["Si", 0.2303, 0.4374, 0.7224], ["Si", 0.3117, 0.1838, 0.205], ["O", 0.4343, 0.0831, 0.9351], ["O", 0.7127, 0.5211, 0.9334], ["O", 0.8013, 0.3735, 0.0691], ["Si", 0.028, 0.9085, 0.029], ["O", 0.8248, 0.0658, 0.5925], ["O", 0.5875, 0.6563, 0.2665], ["Si", 0.1382, 0.7654, 0.2099], ["Ga", 0.89, 0.4749, 0.7503], ["O", 0.9886, 0.0689, 0.265], ["O", 0.0929, 0.7514, 0.3276], ["Ga", 0.3703, 0.0041, 0.037], ["Si", 0.2759, 0.6917, 0.7188], ["O", 0.9564, 0.0203, 0.0483], ["O", 0.7271, 0.7825, 0.4161], ["O", 0.9708, 0.5528, 0.6565], ["O", 0.2319, 0.4344, 0.8541], ["O", 0.2136, 0.9856, 0.3634], ["O", 0.7454, 0.2278, 0.7643], ["O", 0.8758, 0.1939, 0.9369], ["O", 0.3187, 0.2071, 0.3394], ["Si", 0.4204, 0.2824, 0.6648], ["Si", 0.6526, 0.5428, 0.6493], ["O", 0.1036, 0.8943, 0.151], ["O", 0.045, 0.5672, 0.4533], ["O", 0.9393, 0.3084, 0.7313], ["Si", 0.4239, 0.1838, 0.4229], ["Si", 0.0098, 0.6539, 0.0242], ["O", 0.9022, 0.4339, 0.8905], ["Si", 0.9029, 0.0234, 0.3454], ["O", 0.3449, 0.1698, 0.6854], ["O", 0.459, 0.6365, 0.4403], ["O", 0.9577, 0.3764, 0.5261], ["Si", 0.3076, 0.9645, 0.4582], ["Ga", 0.128, 0.0467, 0.252], ["O", 0.0098, 0.9398, 0.648], ["O", 0.1845, 0.161, 0.1699], ["Ga", 0.4292, 0.7434, 0.9432], ["Si", 0.6987, 0.9076, 0.3575], ["Si", 0.3116, 0.0342, 0.6954], ["Si", 0.4969, 0.0009, 0.8513], ["O", 0.9333, 0.0917, 0.775], ["Si", 0.6353, 0.6213, 0.8762], ["O", 0.5917, 0.885, 0.2741], ["O", 0.5293, 0.2255, 0.3598], ["Si", 0.2073, 0.9015, 0.8547], ["Si", 0.8288, 0.4768, 0.986], ["Si", 0.9476, 0.0629, 0.6488], ["O", 0.0906, 0.6595, 0.136], ["Si", 0.3591, 0.7055, 0.4912], ["O", 0.2243, 0.0227, 0.7891], ["O", 0.7707, 0.1484, 0.1002], ["O", 0.3167, 0.638, 0.0362], ["O", 0.5386, 0.4436, 0.3399], ["O", 0.5329, 0.2825, 0.742], ["O", 0.4567, 0.7738, 0.1271], ["O", 0.9639, 0.9384, 0.4388], ["O", 0.5768, 0.466, 0.5633], ["O", 0.8844, 0.7738, 0.567], ["O", 0.3803, 0.2918, 0.1593], ["O", 0.0878, 0.6184, 0.9296], ["O", 0.3593, 0.8367, 0.4443], ["O", 0.5963, 0.0765, 0.8105], ["Si", 0.0184, 0.3012, 0.625], ["O", 0.536, 0.6381, 0.9538], ["O", 0.6721, 0.7884, 0.1035], ["Si", 0.6292, 0.2151, 0.818], ["Si", 0.9497, 0.5202, 0.5277], ["O", 0.3472, 0.3966, 0.6798], ["O", 0.6975, 0.2409, 0.5122], ["O", 0.4177, 0.9606, 0.7451], ["O", 0.847, 0.137, 0.3974], ["O", 0.9627, 0.7878, 0.0084], ["O", 0.3124, 0.876, 0.9511], ["O", 0.6432, 0.2587, 0.9437], ["O", 0.6748, 0.0129, 0.4411], ["O", 0.0237, 0.1641, 0.5966], ["O", 0.8027, 0.9448, 0.2893], ["O", 0.9051, 0.5764, 0.0484], ["O", 0.3374, 0.6587, 0.8375], ["O", 0.1084, 0.9226, 0.931], ["Si", 0.9877, 0.8547, 0.5442], ["Si", 0.7082, 0.2719, 0.0665], ["O", 0.2692, 0.7647, 0.213], ["O", 0.3928, 0.5785, 0.2378], ["O", 0.4147, 0.051, 0.4615], ["O", 0.6248, 0.3039, 0.1544], ["Si", 0.8717, 0.2102, 0.8067], ["O", 0.7092, 0.7383, 0.8677], ["Si", 0.5844, 0.7748, 0.1904], ["Si", 0.4981, 0.58, 0.3279], ["Si", 0.1202, 0.6805, 0.4417], ["Ga", 0.5918, 0.345, 0.4738], ["O", 0.3585, 0.7174, 0.6245], ["O", 0.1369, 0.3533, 0.6634], ["O", 0.7648, 0.981, 0.9534], ["O", 0.5874, 0.5799, 0.7545], ["Ga", 0.6882, 0.8483, 0.9673], ["O", 0.2079, 0.5741, 0.6837], ["O", 0.096, 0.7757, 0.5345], ["Si", 0.3551, 0.6834, 0.1563], ["Si", 0.8395, 0.0815, 0.0108], ["O", 0.2633, 0.981, 0.5801]]}, "run_times": ["r²SCAN and HSE06 on the channel in our DFT code, 2 runs (3 to 12 atoms): 22 to 28 s each on 16 vCPUs (AMD EPYC, Intel Xeon).", "melt, quench and vibrations of the glass with PET-MAD, 6 runs (116 atoms): 928 to 2,333 s each on 4 vCPUs (AMD EPYC, Intel Xeon).", "r²SCAN relaxation of the glass in our DFT code, 6 runs (116 atoms): 116 to 770 s each on 16 vCPUs (AMD EPYC, Intel Xeon).", "levels of the glass in our DFT code, once with HSE06 and twice with dielectric-dependent PBE0, 6 runs (116 atoms): 387 to 1,150 s each on 16 vCPUs (AMD EPYC, Intel Xeon).", "melt and quench of the film with PET-MAD, 16 runs (128 atoms): 1,965 to 2,548 s each on 4 vCPUs (AMD EPYC).", "relaxation of the sheet on the film with PET-MAD and D3, 16 runs (164 atoms): 379 to 715 s each on 4 vCPUs (AMD EPYC).", "r²SCAN+rVV10 relaxation of the stack in our DFT code, 16 runs (164 atoms): 47 to 336 s each on 16 vCPUs (AMD EPYC, Intel Xeon)."]}